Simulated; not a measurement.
{"formula": "CaLaN", "space_group": "P4/nmm", "property": "electric field gradients and quadrupole couplings", "method": {"name": "r²SCAN+rVV10", "program": "dft", "known_error": "In our tests on 74 crystals, none a known magnet or with a U, 83 quadrupole couplings lay typically 10% from the measured ones, but small ones can be far off, and in four salts with nearly degenerate d orbitals Fe's Mössbauer splittings were mostly 1.6 to 3 times too large."}, "notes": ["The gradients are for atoms at rest. Vzz is the tensor's principal value of largest size. A coupling is the size of eQVzz/h, for the isotope's tabulated quadrupole moment Q (Stone, IAEA, INDC(NDS)-0833, 2021).", "The gradients are those of the magnetic state, whose order, uneven filling of the orbitals or slight distortion can give a site a gradient or an asymmetry that the structure's symmetry forbids. Where it makes a site's atoms differ, the largest is given. An NQR line leaves out the hyperfine field of that order, which would split it."], "caution": "Some of these results are doubtful; see the notes after them.", "values": {"sites": {"Ca": {"Vzz_1e21_V_per_m2": -3.95, "asymmetry": 0.0, "isotope": "43Ca", "quadrupole_coupling_size_MHz": 3.9, "highest_NQR_line_MHz": 0.835}, "La": {"Vzz_1e21_V_per_m2": 14.3, "asymmetry": 0.0, "isotope": "139La", "quadrupole_coupling_size_MHz": 71.2, "highest_NQR_line_MHz": 15.2}, "N": {"Vzz_1e21_V_per_m2": 0.12, "asymmetry": 0.0, "Vzz_axis": "along c (along its bonds to Ca and La)", "isotope": "14N", "quadrupole_coupling_size_MHz": 0.059, "highest_NQR_line_MHz": 0.044}}}, "structure": {"origin_choice": 2, "cell": {"a": 3.788, "c": 10.3}, "sites": [["Ca", "2c", 0.25, 0.25, 0.1377], ["La", "2c", 0.25, 0.25, 0.6171], ["N", "2c", 0.25, 0.25, 0.376]], "relaxed_in": "r²SCAN+rVV10", "starting_structure": "a calculated one from the Alexandria database"}, "ground_state": {"method": "r²SCAN+rVV10", "program": "dft", "energy_above_hull_meV_per_atom": 57, "magnetic_order": "ferromagnetic", "kind_of_order_is_decided_in_this_method": false}, "notes_on_the_results": {"notes": ["At N, a coarser mesh of k-points changes the gradient by 10%.", "By Löwdin's projections, N's p orbital along the axis of Vzz holds 1.39 electrons, and the two across it 1.39 each on average. These counts move charge from anions to cations, so they compare only between sites with like neighbours, and to about 0.03 electron. In our tests an imbalance of under 0.2 electron followed the gradient poorly.", "At Ca and La, a coarser mesh of k-points may change the gradient by up to a quarter, or by 0.04 × 10²¹ V/m² where it is small.", "The remaining notes are on the crystal's structure and ground state.", "The magnetic order is undecided, since no order with opposed spins was tried. DFT often gives a metal weak moments that the real one lacks, so this one's may not be real."]}, "run_times": {"this_property": ["r²SCAN+rVV10 single point with electric field gradients, 2 runs (6 atoms, spin-polarised): 24 s (1,296 k-points) and 40 s (2,700 k-points) on 16 vCPUs.", "r²SCAN+rVV10 single point (6 atoms, 588 k-points, spin-polarised): 49 s on 4 vCPUs (AMD EPYC).", "Together these used 20 vCPU-minutes."]}}